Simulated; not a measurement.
{"compound": "In(C13H30N3S)(Me)2", "formula": "C15H36InN3S", "g_per_mol": 405.4, "ligands_with_charges_guessed_from_their_bond_lengths": {"C13H30N3S": "CC(C)(C)N=S(C)(=NC(C)(C)C)[N-]C(C)(C)C, bound by 2 N in the start", "Me": "[CH3-], bound by 1 C in the start"}, "crystal": "This packing is hypothetical. The start is the measured structure of Al(C13H30N3S)(Me)2 (at 173 K, Bernhard Walfort et al., 2001, doi:10.1021/ic0105009; COD 4320428), with its Al replaced by In. A real crystal of the compound, if there is one, may pack or join in another way, which would probably make it less volatile. Some of its sites were disordered, and only one of each was kept. As it's used here, it's in P2_1/c and is made of molecules, with 8 C15H36InN3S in a primitive cell.", "method": "Plane-wave PAW DFT in VASP 6.6.1, at 520 eV, without spin–orbit coupling. rev-vdW-DF2 relaxed the crystal, with its cell and in its starting symmetry unless a mode at Γ proved clearly unstable, and the free molecule. r²SCAN-D4, r²SCAN+rVV10 and, in all but the dearest crystals, PBE0-D4 are single points on those structures. The compound is taken to stay this crystal and to evaporate whole: melting, other crystal forms, the loss of a ligand and decomposition weren't calculated, so a value doesn't show that it can be sublimed. Each molecule is in a cube that keeps it over 9 Å from its images, with a dipole correction. The crystal's k-mesh is 2×1×1 for its energies, in a primitive cell of 10.7×16.2×23.4 Å, and repeats over at least 10.5 Å for its relaxation. PBE0's exact exchange is cut off at 7 Å in both phases. No larger or smaller molecule was tried in the vapour. Its vibrations weren't calculated, so it has no vapour pressure, and the crystal's stability is untested.", "known_errors": ["In a check against measurements, rev-vdW-DF2 met our marks for enthalpies and temperatures, but missed our mark for changes between like compounds. They're mostly halides, carbonyls, cyclopentadienyls and β-diketonates, with no amide or alkoxide. Some vibrations, single points and gases' shapes were redone after its first scores.", "On 69 measured crystals the enthalpy's mean error was 13% in rev-vdW-DF2, 13% in r²SCAN-D4, 19% in r²SCAN+rVV10 and 11% in PBE0-D4, with biases of +8%, +3%, +17% and +3%. Part of that is the measurements', as two of one compound differ by 13% on average, in the 39 that have several. In rev-vdW-DF2 the change between 92 like pairs was off by 14 kJ/mol (81% of its mean size), with the right sign in 40 of the 53 changes of 10 kJ/mol or more.", "On 29, the kelvins at which a measured pressure is reached were off by 8%, 12%, 8% and 12%, in that order of methods, and the pressures by a mean 1.0, 1.6, 1.0 and 1.7 powers of ten. For the 16 metal-organics, hypothetical packings included, log10 of the calculated pressure over the measured one averaged +1.2, +1.9, +0.1 and +2.4, and 9 M(acac)3's entropies of sublimation were 12 to 20% too high, which r²SCAN+rVV10's high enthalpies offset.", "Hypothetical packings were off by 24% in 25 enthalpies and 15% in 6 temperatures, in rev-vdW-DF2. The worst temperature, ZrBr4's, was off by -44%.", "A second DFT program, our DFT code, repeated 44 early crystals' static energies on the same structures. It differed by a mean 1.5% in r²SCAN+rVV10, but was always lower in rev-vdW-DF2: by 4 to 7% for compounds with carbon, and by up to 18% for halides.", "In small crystals, 680 eV (six tested) or finer grids (five) moved the static energies by 0.6% at most. Another 3 Å on the least vacuum and the mesh's least repeat (eleven) moved them by up to 0.3%, or 2% in SbI3. A larger cell for the vibrations moved six crystals' entropies by up to 1.6%, and their lowest optical modes by up to 7%, but in 39 whose first cell had forces of over 0.04 eV/Å it moved the entropy by up to 6%, and in 17 of those a low mode by 10 to 58%. ", "For a random 30 early molecules of over 35 atoms, a longer search of the gas's shapes, from another seed, gained at most 0.6 kJ/mol (0.3% of the static energy). "], "spin": {"net_unpaired_electrons": "0", "about": "No other spin of the crystal's own molecule was calculated."}, "sublimation": [{"change": "In(C13H30N3S)(Me)2, crystal → In(C13H30N3S)(Me)2, gas", "static_energy_kJ_per_mol": {"rev-vdW-DF2": 111.8, "r²SCAN-D4": 99.1, "r²SCAN+rVV10": 113.8, "PBE0-D4": 96.6, "range": "17.2 kJ/mol, 16% of their mean size"}, "enthalpy_at_298_K_kJ_per_mol_guessed_as_2RT_less": {"rev-vdW-DF2": 106.9, "r²SCAN-D4": 94.1, "r²SCAN+rVV10": 108.8, "PBE0-D4": 91.6, "range": "17.2 kJ/mol, 17% of their mean size"}}], "parts_of_the_first_static_energy_kJ_per_mol": {"parting_the_rigid_molecules_in_rev-vdW-DF2": 115.4, "their_relaxing_in_the_gas_in_rev-vdW-DF2": -3.6, "the_D4_term_of_r²SCAN-D4": 69.1, "the_D4_term_of_PBE0-D4": 107.0}, "in_rev-vdW-DF2": {"mean_bonds_Å": {"relaxed_crystal": {"In–N": 2.235, "In–C": 2.174}, "gas": {"In–N": 2.237, "In–C": 2.174}}, "crystal": {"density_g_per_cm3": 1.328, "short_contacts_between_molecules_Å": {"N···H": 2.37, "H···H": 2.03, "C···H": 2.79}, "space_group": "P2_1/c", "hall_symbol": "-P 2ybc", "cell_Å_and_degrees": [10.728, 16.174, 23.38, 90.0, 90.703, 90.0], "fractional_sites": "In 0.1472 0.6044 0.6041; In 0.3646 0.6824 0.9001; S 0.9132 0.6492 0.6627; S 0.5960 0.6371 0.8390; N 0.7721 0.6608 0.6568; N 0.9777 0.5610 0.6509; N 0.0061 0.7013 0.6233; N 0.7360 0.6194 0.8455; N 0.5382 0.7250 0.8565; N 0.4952 0.5833 0.8734; C 0.7663 0.6584 0.5473; C 0.6374 0.5611 0.6042; C 0.5922 0.7126 0.6073; C 0.9845 0.4129 0.6454; C 0.8336 0.4758 0.7134; C 0.0629 0.4826 0.7341; C 0.0611 0.8118 0.5602; C 0.1149 0.8225 0.6644; C 0.8929 0.8391 0.6303; C 0.6965 0.6479 0.6039; C 0.9627 0.4856 0.6864; C 0.0158 0.7925 0.6208; C 0.1446 0.5756 0.5135; C 0.2963 0.6173 0.6677; C 0.9356 0.6794 0.7363; C 0.8802 0.7085 0.9008; C 0.9053 0.5552 0.8974; C 0.7343 0.6178 0.9548; C 0.6850 0.8104 0.7950; C 0.5823 0.8670 0.8823; C 0.4552 0.8350 0.7946; C 0.3773 0.4752 0.8196; C 0.4153 0.4670 0.9245; C 0.5920 0.4420 0.8586; C 0.8096 0.6258 0.8996; C 0.5672 0.8070 0.8316; C 0.4732 0.4933 0.8676; C 0.2111 0.6885 0.8385; C 0.3823 0.7003 0.9918; C 0.5751 0.6181 0.7637; H 0.8056 0.7207 0.5427; H 0.7003 0.6481 0.5114; H 0.8429 0.6134 0.5437; H 0.7087 0.5131 0.5978; H 0.5679 0.5557 0.5692; H 0.5900 0.5495 0.6449; H 0.5448 0.7077 0.6487; H 0.5227 0.7038 0.5728; H 0.6308 0.7754 0.6040; H 0.9127 0.4115 0.6114; H 0.9826 0.3539 0.6690; H 0.0764 0.4181 0.6249; H 0.8159 0.5227 0.7465; H 0.8286 0.4148 0.7341; H 0.7591 0.4793 0.6810; H 0.1569 0.4882 0.7161; H 0.0578 0.4236 0.7575; H 0.0506 0.5329 0.7653; H 0.1512 0.7813 0.5523; H 0.0737 0.8788 0.5541; H 0.9933 0.7890 0.5282; H 0.0876 0.8079 0.7086; H 0.1284 0.8898 0.6615; H 0.2050 0.7921 0.6565; H 0.8227 0.8227 0.5976; H 0.9105 0.9062 0.6273; H 0.8521 0.8266 0.6724; H 0.0475 0.5712 0.4983; H 0.1927 0.5170 0.5048; H 0.1918 0.6254 0.4900; H 0.3522 0.6724 0.6582; H 0.3584 0.5632 0.6685; H 0.2534 0.6246 0.7099; H 0.9091 0.7448 0.7401; H 0.0350 0.6714 0.7468; H 0.8758 0.6426 0.7645; H 0.9303 0.7180 0.8605; H 0.9495 0.7094 0.9360; H 0.8159 0.7607 0.9072; H 0.8575 0.4950 0.8983; H 0.9707 0.5586 0.9342; H 0.9591 0.5585 0.8576; H 0.6666 0.6687 0.9587; H 0.7984 0.6202 0.9921; H 0.6828 0.5591 0.9563; H 0.7035 0.8753 0.7837; H 0.6737 0.7758 0.7547; H 0.7668 0.7861 0.8181; H 0.5941 0.9311 0.8672; H 0.6640 0.8502 0.9089; H 0.4993 0.8652 0.9098; H 0.3691 0.8361 0.8198; H 0.4403 0.7928 0.7580; H 0.4706 0.8977 0.7775; H 0.2905 0.5100 0.8269; H 0.3543 0.4088 0.8185; H 0.4120 0.4927 0.7772; H 0.4813 0.4776 0.9602; H 0.3907 0.4009 0.9238; H 0.3293 0.5024 0.9329; H 0.6403 0.4582 0.8189; H 0.5672 0.3758 0.8566; H 0.6583 0.4507 0.8944; H 0.2505 0.6829 0.7954; H 0.1610 0.7475 0.8419; H 0.1449 0.6377 0.8457; H 0.3299 0.6525 0.0148; H 0.3476 0.7615 0.0047; H 0.4814 0.6950 0.0035; H 0.6439 0.6524 0.7386; H 0.5890 0.5518 0.7561; H 0.4790 0.6359 0.7526"}, "gas": {"In(C13H30N3S)(Me)2": {"search": "The learned potential OrbMol-v2 relaxed 32 shaken starts, with any groups turned, and no other isomer tried. DFT relaxed the shape that it has in the crystal's start, and the potential's lowest. They ended within 0.3 kJ/mol.", "ligand_atoms_at_bonding_distance": "In has 2 C and 2 N", "dipole_D": 1.31, "structure_Å": "In -1.259 -1.270 -0.317; S 0.872 0.804 -0.244; N 1.681 1.711 0.679; N 0.924 -0.799 -0.111; N -0.729 0.898 -0.310; C 0.203 1.330 2.730; C 2.660 0.946 2.815; C 1.794 3.266 2.511; C 1.862 -2.922 0.492; C 3.455 -1.067 0.008; C 2.125 -2.098 -1.853; C -2.878 1.903 0.057; C -1.779 2.152 -2.173; C -0.920 3.431 -0.190; C 1.555 1.789 2.158; C 2.094 -1.672 -0.371; C -1.528 2.097 -0.652; C -2.048 -1.857 1.618; C -1.705 -1.863 -2.365; C 1.556 1.312 -1.840; H -0.634 1.925 2.338; H 0.217 1.440 3.827; H 0.010 0.273 2.494; H 2.459 -0.128 2.685; H 2.703 1.154 3.896; H 3.640 1.181 2.373; H 2.772 3.591 2.124; H 1.780 3.410 3.603; H 1.021 3.907 2.064; H 1.815 -2.649 1.557; H 2.674 -3.651 0.346; H 0.913 -3.415 0.222; H 3.663 -0.125 -0.520; H 4.248 -1.783 -0.257; H 3.519 -0.867 1.083; H 1.156 -2.526 -2.154; H 2.904 -2.860 -2.019; H 2.344 -1.247 -2.515; H -3.366 0.973 -0.282; H -3.557 2.741 -0.165; H -2.739 1.840 1.147; H -0.852 2.356 -2.729; H -2.500 2.948 -2.418; H -2.188 1.193 -2.528; H -0.820 3.467 0.903; H -1.585 4.253 -0.500; H 0.074 3.613 -0.621; H -2.466 -0.972 2.117; H -1.226 -2.252 2.232; H -2.830 -2.623 1.529; H -2.756 -1.649 -2.606; H -1.531 -2.939 -2.510; H -1.059 -1.301 -3.054; H 1.388 2.389 -1.958; H 1.031 0.742 -2.617; H 2.632 1.108 -1.854"}}}, "doubts": ["In is larger than Al, and has few and small ligands here, so the real compound may well form bridges, and be far less volatile."], "run_times": ["r²SCAN single point on a molecule, to choose its spin, in VASP (56 atoms): 64 s on 16 vCPUs (Intel Xeon).", "rev-vdW-DF2 relaxation of a crystal and its cell in VASP (448 atoms): 6,473 s on 32 vCPUs (Intel Xeon).", "single points on a crystal, up to r²SCAN+rVV10, in VASP (448 atoms): 2,776 s on 32 vCPUs (AMD EPYC).", "single points on a crystal, up to PBE0, in VASP (448 atoms): 16,609 s on 32 vCPUs (AMD EPYC).", "rev-vdW-DF2 single point on a molecule in its crystal's shape, in VASP, 2 runs (56 atoms): 121 s each on 16 vCPUs (AMD EPYC, Intel Xeon).", "a search of a molecule's shapes, with the learned potential OrbMol-v2 (56 atoms): 213 s on 8 vCPUs (AMD EPYC).", "rev-vdW-DF2 relaxation of a molecule in VASP, 2 runs (56 atoms): 636 to 1,467 s each on 16 vCPUs (AMD EPYC, Intel Xeon).", "single points on a molecule, up to r²SCAN+rVV10, in VASP (56 atoms): 468 s on 16 vCPUs (Intel Xeon).", "single points on a molecule, up to PBE0, in VASP (56 atoms): 621 s on 16 vCPUs (Intel Xeon)."]}